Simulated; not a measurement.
{"formula": "SrLaSn2", "space_group": "Pmc2_1", "property": "relaxed structure and formation energy", "method": {"name": "r²SCAN", "program": "dft", "known_error": "On alloys and other crystals with few anions or none in our tests, it missed measured formation enthalpies by 0.05 eV per atom and volumes by 1.5% on average. Its competing phases and elements may have used any of our builds. Put on one zero, their energies agreed within 0.13 meV per atom in nine of ten, but about one magnetic run in fifty ended in another state."}, "notes": ["A learned potential took the relaxation's first steps, and DFT finished it. No distortion of lower symmetry was looked for, except any that an order of spins or orbitals brings, so the crystal may be unstable against one.", "The values with spin–orbit coupling rest on a further run, with no atom moved and the spins started along c. All the others leave it out.", "The hull is built from a list of measured and predicted phases of these elements, in the same method. Most of those were relaxed by a learned potential and then loosely by DFT, which in a few left the potential's cell as it was.", "The states at the Fermi level are averaged over about 0.1 eV.", "A label such as Sn1 counts that element's sites, in the structure's order.", "Our list of phases has no other structure of this formula, so none was compared.", "r²SCAN puts grey tin, the reference for Sn, about 0.1 eV per atom too far below white tin, the metal (against the real difference in Mehl et al., arXiv:2010.07168). So a metal's formation energy can be about 0.1 eV too high for each Sn atom, as our fit to measured intermetallics also finds, with a wide scatter. That changes its energy above the hull only where elemental Sn is a competing phase."], "caution": "Some of these results are doubtful; see the notes after them.", "values": {"formation_energy_eV_per_atom": -0.814, "energy_above_hull_meV_per_atom": 43, "cohesive_energy_eV_per_atom": 3.88, "band_gap_eV": 0.0, "states_at_fermi_level_per_eV_per_atom": 0.62, "unenhanced_sommerfeld_coefficient_mJ_per_K2_per_mol_of_atoms": 1.46, "density_g_per_cm3": 5.8, "volume_Å3_per_atom": 33.18, "magnetic_order": "ferromagnetic", "kind_of_order_is_decided_in_this_method": true, "net_moment_μB_per_formula_unit": 0.53, "formation_energy_with_spin_orbit_eV_per_atom": -0.817, "band_gap_with_spin_orbit_eV": 0.0, "states_at_fermi_level_with_spin_orbit_per_eV_per_atom": 0.62, "dimensions_of_bonding": 3, "is_polar": true, "nearest_neighbours_Å": {"Sn–Sn": 2.97, "Sr–Sn": 3.32, "La–Sn": 3.38}, "neighbours": {"Sr": "7 Sn at 3.32 to 3.72 Å and 6 La (2 at 4.08, 2 at 4.18 and 2 at 4.30 Å)", "La": "7 Sn at 3.38 to 3.62 Å and 6 Sr (2 at 4.08, 2 at 4.18 and 2 at 4.30 Å)", "Sn1": "2 Sn at 2.97 Å (97° apart), 3 Sr (1 at 3.32, 1 at 3.70 and 1 at 3.72 Å) and 4 La (2 at 3.38 and 2 at 3.39 Å)", "Sn2": "2 Sn at 2.97 Å (97° apart), 4 Sr (2 at 3.40 and 2 at 3.41 Å) and 3 La (1 at 3.42, 1 at 3.59 and 1 at 3.62 Å)"}, "lowest_mixture_of_other_formulas": [{"formula": "LaSn", "space_group": "Cmcm", "share_of_atoms": 0.5, "formation_energy_eV_per_atom": -0.919, "structure_is_from": "the Materials Project"}, {"formula": "SrSn", "space_group": "Cmcm", "share_of_atoms": 0.5, "formation_energy_eV_per_atom": -0.795, "structure_is_from": "the Materials Project"}], "energy_above_that_mixture_meV_per_atom": 43}, "structure": {"cell": {"a": 4.456, "b": 6.507, "c": 9.156}, "sites": [["Sr", "2a", 0, 0.1281, 0], ["La", "2b", 0.5, 0.3615, 0.3657], ["Sn", "2a", 0, 0.4033, 0.6433], ["Sn", "2b", 0.5, 0.122, 0.7191]], "relaxed_in": "r²SCAN", "before_relaxation": {"source": "a calculated one from the Alexandria database", "space_group": "Pmc2_1", "cell": {"a": 4.453, "b": 6.517, "c": 9.159}, "sites": [["Sr", "2a", 0, 0.1291, 0], ["La", "2b", 0.5, 0.3629, 0.3655], ["Sn", "2a", 0, 0.4035, 0.643], ["Sn", "2b", 0.5, 0.1177, 0.72]]}}, "notes_on_the_results": {"notes": ["The formation energy is relative to fcc Sr (ferromagnetic in r²SCAN, unlike the real metal; the moments lower that metal by about 8 meV per Sr atom), double hcp La and grey Sn.", "DFT often gives a metal weak moments that the real one lacks, so this one's may not be real."]}, "run_times": {"relaxation_and_ground_state": ["The learned potential PET-MAD, first guess at the structure, which DFT may not use (8 atoms): 17 s on 4 vCPUs (AMD EPYC).", "r²SCAN single point, 8 runs (8 atoms): from 12 s (120 k-points, light settings) to 82 s (120 k-points, spin-polarised, light settings) on 4 vCPUs (AMD EPYC), summing to 5.4 min.", "r²SCAN single point, 5 runs (spin-polarised): from 15 s (16 atoms, 60 k-points, light settings) to 28 s (8 atoms, 320 k-points) on 16 vCPUs (AMD EPYC), summing to 1.7 min.", "r²SCAN relaxation, 2 runs (8 atoms, 140 k-points): 16 s (6 steps) and 51 s (spin-polarised, 5 steps) on 16 vCPUs (AMD EPYC).", "r²SCAN single point with band energies (8 atoms, 320 k-points, bands at 174 k-points, spin-polarised): 52 s on 16 vCPUs (AMD EPYC).", "r²SCAN single point with density of states (8 atoms, 108 k-points, 864-point k-mesh for the density of states, spin-polarised): 29 s on 16 vCPUs (AMD EPYC).", "r²SCAN+SOC single point with density of states (8 atoms, 108 k-points, 864-point k-mesh for the density of states): 80 s on 16 vCPUs (AMD EPYC).", "Together these used 1.8 vCPU-hours."]}}